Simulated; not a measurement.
{"formula": "Bi2Se3", "space_group": "R-3m", "property": "relaxed structure and ground state", "method": {"name": "revPBE", "program": "dft", "in_general": "The crystal is relaxed with density functional theory in a plane-wave PAW code, using revPBE, a GGA functional, with spin. DFT starts from a learned potential's guess (PET-MAD or PET-OMat) where that lies near the starting structure, and from the starting structure too where the guess goes far. A few collinear magnetic orders are tried wherever a moment survives, and the relaxation keeps the starting symmetry unless such an order lowers it. All this is at 0 K, for perfectly ordered crystals, without zero-point energy, spin–orbit coupling, a Hubbard U or long-range dispersion forces.", "caveats": ["Spin–orbit coupling, which is left out, may narrow or close this gap. In our tests on 266 insulators with bismuth, pooled over methods from PBE and r²SCAN to hybrids and G₀W₀, it took 0.45 eV off the gap in the median, and up to 1.7."]}, "caution": "Some of these results are doubtful; see the notes after them.", "structure": {"cell": {"a": 4.22, "c": 38.822}, "sites": [["Bi", "6c", 0, 0, 0.384], ["Se", "3a", 0, 0, 0], ["Se", "6c", 0, 0, 0.2425]], "relaxed_in": "revPBE", "starting_structure": "a measured one from the Crystallography Open Database", "before_relaxation": {"space_group": "R-3m", "cell": {"a": 4.143, "c": 28.636}, "sites": [["Bi", "6c", 0, 0, 0.4008], ["Se", "3a", 0, 0, 0], ["Se", "6c", 0, 0, 0.2117]]}}, "values": {"volume_Å3_per_atom": 39.92, "density_g_per_cm3": 5.45, "formation_energy_eV_per_atom": -0.368, "band_gap_eV": 0.88, "least_direct_gap_eV": 1.25, "magnetic_order": "none"}, "measured": ["Measured at an unlisted temperature: a = 4.143 Å and c = 28.636 Å (Nakajima, Journal of Physics and Chemistry of Solids, 1963; COD 9011965). The relaxed volume is 40.7% larger. In the measured cell, the relaxed fractional coordinates put every atom within 0.89 Å of its measured place."], "notes_on_the_results": {"notes": ["Relaxed Bi₂Se₃: space group R-3m, 5 atoms in the primitive cell, 39.92 Å³ per atom, 5.45 g/cm³", "Neighbours: Bi has 6 Se (3 at 2.89 and 3 at 3.13 Å) [BiSe₆ octahedron, angles 85 to 94°]. Se1 has 6 Bi at 3.13 Å. Se2 has 3 Bi at 2.89 Å.", "The strongest bonds, judged by their lengths, form layers, and the shortest contact between those is Se–Se at 6.37 Å.", "DFT ends in this structure from a learned potential's guess, which lay near the starting structure.", "Formation energy: −0.368 eV per atom, from rhombohedral Bi (space group R-3m) and trigonal Se (space group P3_121).", "Magnetism: no moments survive from a start with parallel spins.", "Band gap (revPBE): 0.88 eV, indirect, from a point near k = (0.06, 0.19, 1.42) to Γ. The least direct gap is 1.25 eV, at Γ. Spin–orbit coupling, which is left out, may narrow or close this gap. In our tests on 266 insulators with bismuth, pooled over methods from PBE and r²SCAN to hybrids and G₀W₀, it took 0.45 eV off the gap in the median, and up to 1.7. Here k is in the reciprocal axes of the conventional cell."], "on_the_method": {"caveats": ["Its layers, chains or molecules are all but unbound in this functional, so its volume probably depends on where the relaxation stopped."]}}, "run_times": {"this_calculation": ["revPBE single point (5 atoms, 100 k-points, spin-polarised): 12 s on 4 vCPUs (Intel Xeon).", "revPBE relaxation, 3 runs (5 atoms): from 12 s (98 k-points, 4 steps) to 1.9 min (121 k-points, 19 steps) on 4 vCPUs (Intel Xeon), summing to 2.8 min.", "revPBE single point with band energies, 3 runs (5 atoms, 128 k-points): from 5 s (bands at 15 k-points) to 16 s (bands at 89 k-points) on 4 vCPUs (Intel Xeon), summing to 28 s.", "Together these used 14 vCPU-minutes."]}}